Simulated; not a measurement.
{"formula": "LaMgNi2", "space_group": "Pnma", "property": "relaxed structure and formation energy", "method": {"name": "r²SCAN", "program": "dft", "known_error": "On alloys and other crystals with few anions or none in our tests, it missed measured formation enthalpies by 0.05 eV per atom and volumes by 1.5% on average. Its competing phases and elements may have used any of our builds. Put on one zero, their energies agreed within 0.13 meV per atom in nine of ten, but about one magnetic run in fifty ended in another state."}, "notes": ["A learned potential took the relaxation's first steps, and DFT finished it. No distortion of lower symmetry was looked for, except any that an order of spins or orbitals brings, so the crystal may be unstable against one.", "The hull is built from a list of measured and predicted phases of these elements, in the same method. Most of those were relaxed by a learned potential and then loosely by DFT, which in a few left the potential's cell as it was.", "In our tests the cohesive energies of 22 transition metals missed by 0.4 eV per atom on average, and a compound carries its elements' errors in proportion.", "The states at the Fermi level are averaged over about 0.1 eV.", "A label such as Ni1 counts that element's sites, in the structure's order.", "The formation energy is relative to double hcp La, hcp Mg and ferromagnetic fcc Ni.", "Our list of phases has no other structure of this formula, so none was compared."], "values": {"formation_energy_eV_per_atom": -0.205, "energy_above_hull_meV_per_atom": 35, "cohesive_energy_eV_per_atom": 3.94, "band_gap_eV": 0.0, "states_at_fermi_level_per_eV_per_atom": 0.65, "unenhanced_sommerfeld_coefficient_mJ_per_K2_per_mol_of_atoms": 1.52, "density_g_per_cm3": 5.98, "volume_Å3_per_atom": 19.48, "magnetic_order": "none", "dimensions_of_bonding": 3, "is_polar": false, "nearest_neighbours_Å": {"Ni–Ni": 2.33, "Mg–Ni": 2.62, "La–Ni": 2.96}, "neighbours": {"La": "9 Ni at 2.96 to 3.22 Å and 5 Mg (2 at 3.43, 2 at 3.49 and 1 at 3.58 Å)", "Mg": "5 Ni at 2.62 to 2.72 Å, 2 Mg at 2.94 Å and 5 La (2 at 3.43, 2 at 3.49 and 1 at 3.58 Å)", "Ni1": "2 Ni at 2.33 Å (121° apart), 2 Mg at 2.62 and 2.63 Å and 5 La (1 at 3.01, 2 at 3.11 and 2 at 3.22 Å)", "Ni2": "2 Ni at 2.33 Å (121° apart), 3 Mg (1 at 2.71 and 2 at 2.72 Å) and 4 La (1 at 2.96, 2 at 3.06 and 1 at 3.15 Å)"}, "lowest_mixture_of_other_formulas": [{"formula": "La7Ni16", "space_group": "I-42m", "share_of_atoms": 0.411, "formation_energy_eV_per_atom": -0.278, "structure_is_from": "the Materials Project"}, {"formula": "LaMg2Ni", "space_group": "Cmcm", "share_of_atoms": 0.321, "formation_energy_eV_per_atom": -0.208, "structure_is_from": "the Materials Project"}, {"formula": "LaMg2Ni3", "space_group": "P6/mmm", "share_of_atoms": 0.268, "formation_energy_eV_per_atom": -0.221, "structure_is_by_analogy": true}], "energy_above_that_mixture_meV_per_atom": 35}, "structure": {"cell": {"a": 7.723, "b": 4.04, "c": 9.988}, "sites": [["La", "4c", 0.1463, 0.25, 0.1355], ["Mg", "4c", 0.4879, 0.25, 0.8935], ["Ni", "4c", 0.1571, 0.25, 0.8346], ["Ni", "4c", 0.2447, 0.25, 0.4215]], "relaxed_in": "r²SCAN", "before_relaxation": {"source": "a calculated one from the Alexandria database", "space_group": "Pnma", "cell": {"a": 7.659, "b": 4.091, "c": 10.041}, "sites": [["La", "4c", 0.1472, 0.25, 0.1369], ["Mg", "4c", 0.4848, 0.25, 0.8941], ["Ni", "4c", 0.1512, 0.25, 0.834], ["Ni", "4c", 0.2465, 0.25, 0.4255]]}}, "notes_on_the_results": {"notes": ["The relaxed crystal is itself among the listed phases, one from Alexandria.", "No lower state came from starting with parallel or opposed spins."]}, "run_times": {"relaxation_and_ground_state": ["The learned potential PET-OMat, first guess at the structure, which DFT may not use (16 atoms): 10 s on 4 vCPUs (AMD EPYC).", "r²SCAN single point, 2 runs (16 atoms): 22 s (120 k-points, light settings) and 26 s (36 k-points, spin-polarised) on 4 vCPUs (AMD EPYC).", "r²SCAN single point, 10 runs (16 atoms): from 12 s to 45 s (both of those: 120 k-points, spin-polarised, light settings) on 16 vCPUs, summing to 3.4 min.", "r²SCAN relaxation (16 atoms, 120 k-points, 6 steps): 17 s on 16 vCPUs (AMD EPYC).", "r²SCAN single point with band energies (16 atoms, 144 k-points, bands at 156 k-points): 27 s on 16 vCPUs (AMD EPYC).", "Together these used 71 vCPU-minutes."]}}